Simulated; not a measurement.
{"material": "amorphous C₅₈H₃₂B₁₀ at 2.536 g/cm³", "nominal_atomic_percent": {"B": 10.0, "C": 58.0, "H": 32.0}, "how_its_cells_were_made": "Learned potentials (NEPs) cooled 6 melts of about 129 atoms (starting temperature 4000 K) at 35 to 560 K/ps, at the stated density. Of several coolings of each, the amorphous one of lowest energy was annealed by the learned potential PET-MAD. The amorphous ones were 6 from NEP89. VASP, in r²SCAN+rVV10 without spin, then relaxed each glass's atoms at 0 K. Springs hindered gas molecules from forming while it was hot. The density is an input. So fast a quench leaves far more dangling bonds than a real film has, and the composition may really crystallise or unmix.", "cell": "Number 1 of 6. One cell's values scatter about the glass's.", "atoms_in_the_cell": {"B": 13, "C": 75, "H": 41}, "structure": {"method": "A learned potential's quench, last relaxed in r²SCAN+rVV10 by our DFT code.", "cubic_cell_side_angstrom": 8.917, "positions_angstrom": {"B": [[4.69, 8.22, 5.02], [6.5, 8.3, 5.78], [2.79, 4.01, 7.85], [1.03, 7.5, 2.36], [7.79, 0.56, 7.14], [4.27, 3.19, 2.62], [6.03, 7.1, 1.65], [7.7, 7.13, 0.53], [0.62, 1.61, 8.3], [4.39, 1.78, 7.33], [3.07, 2.27, 8.71], [2.4, 4.5, 5.0], [3.25, 1.69, 3.35]], "C": [[7.02, 6.97, 5.18], [0.48, 4.99, 1.17], [4.93, 3.39, 4.85], [6.42, 3.31, 5.28], [5.9, 1.4, 3.97], [1.59, 5.66, 4.15], [8.65, 6.78, 2.95], [3.34, 8.43, 0.0], [5.76, 2.19, 0.73], [3.66, 6.36, 1.03], [2.69, 4.16, 0.52], [6.44, 2.59, 6.58], [4.03, 4.46, 5.48], [6.21, 5.69, 2.22], [3.46, 4.56, 2.74], [0.26, 3.4, 4.45], [3.14, 8.92, 3.14], [8.7, 1.08, 5.9], [8.22, 4.57, 4.21], [1.9, 8.08, 3.56], [4.45, 0.26, 8.74], [1.4, 4.61, 7.68], [3.95, 3.95, 6.9], [5.97, 4.6, 1.2], [6.18, 5.75, 5.28], [1.37, 4.71, 0.11], [2.14, 0.03, 0.48], [0.3, 3.64, 1.91], [5.39, 8.37, 2.46], [8.6, 0.43, 8.37], [1.9, 1.36, 0.2], [2.14, 4.48, 3.44], [6.34, 0.13, 7.16], [4.68, 7.14, 7.54], [5.57, 3.28, 1.74], [5.79, 6.27, 7.91], [0.81, 8.88, 4.14], [7.59, 6.29, 2.01], [1.96, 2.41, 6.11], [1.22, 3.61, 5.6], [6.21, 7.23, 0.08], [6.34, 0.58, 2.77], [4.85, 5.75, 5.49], [5.61, 0.55, 5.16], [4.53, 1.71, 8.91], [5.52, 8.32, 8.17], [7.17, 4.62, 5.32], [3.11, 2.63, 7.06], [2.11, 0.18, 6.49], [0.27, 7.57, 6.13], [1.13, 3.43, 3.16], [7.22, 4.51, 0.35], [4.61, 2.31, 4.05], [8.5, 2.0, 4.61], [3.34, 5.12, 1.38], [8.65, 8.38, 0.54], [1.7, 7.68, 6.6], [8.13, 5.62, 0.77], [2.73, 6.91, 5.84], [0.6, 4.5, 6.56], [5.6, 1.29, 6.5], [4.39, 8.3, 3.53], [2.41, 6.86, 4.34], [8.24, 5.19, 6.36], [1.13, 1.3, 6.68], [4.24, 7.08, 6.04], [3.55, 7.0, 8.6], [7.04, 2.34, 4.28], [0.1, 8.71, 5.25], [8.47, 6.45, 5.49], [1.7, 2.05, 3.1], [6.64, 1.19, 1.41], [1.15, 7.94, 0.87], [0.09, 5.87, 4.18], [0.48, 1.24, 3.54]], "H": [[3.11, 0.05, 2.05], [7.19, 2.87, 3.37], [0.51, 2.84, 1.21], [2.73, 6.48, 8.13], [2.53, 0.3, 5.49], [8.61, 7.72, 7.05], [0.13, 2.69, 8.17], [6.13, 3.23, 7.38], [4.81, 8.77, 1.64], [2.43, 3.31, 1.15], [5.52, 5.25, 8.01], [3.36, 6.64, 3.85], [6.35, 3.09, 2.43], [6.76, 0.36, 0.75], [3.94, 7.0, 1.85], [7.49, 2.43, 6.82], [6.98, 4.53, 8.22], [2.97, 0.31, 7.11], [2.59, 5.9, 6.19], [5.17, 4.92, 0.56], [7.28, 0.16, 3.14], [8.81, 1.11, 2.63], [1.35, 7.02, 0.32], [7.6, 1.69, 1.44], [7.73, 3.57, 0.44], [6.44, 2.56, 8.89], [1.74, 1.77, 2.03], [6.98, 7.19, 4.11], [3.64, 2.15, 2.1], [8.23, 7.7, 3.35], [4.11, 5.22, 3.31], [8.45, 0.09, 1.42], [1.06, 5.61, 1.85], [6.55, 6.36, 7.17], [7.72, 4.46, 3.27], [7.93, 5.52, 7.33], [1.65, 7.39, 7.63], [5.91, 5.5, 3.24], [2.4, 2.02, 5.2], [4.86, 3.93, 7.45], [8.17, 3.51, 2.13]]}}, "density": {"method": "It's an input.", "g_per_cm3": 2.54}, "pressure": {"method": "The static pressure at that density, in r²SCAN+rVV10 by our DFT code.", "known_error": "It was within 1.5 GPa of VASP's in 19 films. It depends on the quench, and isn't a prediction of a deposited film's stress.", "caution": "Some of these results are doubtful; see the notes after them.", "gpa": 22.6, "notes_on_the_results": {"caution": ["At this density the quenched network is strongly compressed, so the values below aren't those of a film that is free of stress."]}}, "thermal_conductivity": {"method": "Calculated by the harmonic theory of Allen and Feldman, in r²SCAN+rVV10 without spin, by our plane-wave PAW DFT code. That relaxed the cell's atoms again at its volume, to 0.003 eV/Å, and found its force constants by perturbation theory, at 500 eV and the k-point (¼, ¼, ¼). They were interpolated to 4×4×4 wavevectors, with the long-ranged forces of the Born charges. A mode's diffusivity sums its couplings to the others by the heat flux, and we gave that sum's delta function a Gaussian's standard deviation of 2.7 meV, which is four spacings of the lower half of the modes. The modes have Bose–Einstein statistics, and the structure is frozen at every temperature. Anharmonicity, the long free paths of sound waves, any electrons' heat and a film's interfaces are left out.", "known_error": "It failed its check, and can read far too low. For 17 films of silicon nitride, silicon and carbon at room temperature, it gave a median 0.7 of the measured value, and 0.4 to 1.0 for eight in ten. It told them apart no better than one constant does. Hydrogenated silicon came out at a third of the measured value, and a bulk diamond-like carbon at under a tenth. Three carbon films read 0.8 to 1.5 at room temperature, and 0.4 to 0.9 at 100 K.", "cautions": ["Some of these results are doubtful; see the notes after them."], "at_300_k_w_per_m_k": 1.7, "along_x_y_and_z_at_300_k_w_per_m_k": [1.89, 1.74, 1.48], "by_temperature_w_per_m_k": {"100 K": 0.456, "150 K": 0.82, "200 K": 1.16, "250 K": 1.45, "300 K": 1.7, "400 K": 2.08, "500 K": 2.33, "600 K": 2.5}, "notes_on_the_results": {"cautions": ["In this cell, halving or doubling the Gaussian changes the value at 300 K by 14%.", "In this cell, halving or doubling the Gaussian changes the value at 100 K by 39%."]}}, "dielectric_response": {"method": "Perturbation theory in r²SCAN+rVV10 by our DFT code, on a shifted 2×2×2 mesh, with the ions' part from the harmonic modes at Γ. One soft mode can dominate that part in a cell.", "known_error": "These weren't checked against measurements, and defect levels in a quenched cell's gap can inflate them. In 16 cells the electronic constant was a median 7% above that of a method in VASP, and the static one 11%. In this cell, the program warned that the k-points may be too few for this response.", "electronic_dielectric_constant": 8.58, "static_dielectric_constant": 10.0, "mean_born_charges_e": {"B": 0.98, "C": -0.19, "H": 0.03}}, "run_times": ["r²SCAN+rVV10 relaxation, perturbation theory with a field and Allen–Feldman sums in our DFT code (129 atoms): 524 s on 16 vCPUs (AMD EPYC)."]}